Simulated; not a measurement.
{"formula": "FePt9In2", "space_group": "P4/mmm", "property": "band gap", "method": {"name": "HSE06, without phonons or spin–orbit coupling", "program": "dft", "known_error": "In our tests HSE06 closed several narrow gaps, of up to 0.3 eV, and an optical one of 0.75 eV. A zero can also be false where the real crystal has a lower symmetry."}, "notes": ["The remaining notes are on the crystal's structure and ground state.", "r²SCAN can give a metal moments that are too large, or that the real one lacks, and can choose the wrong order."], "structure": {"cell": {"a": 3.977, "c": 11.901}, "sites": [["Fe", "1a", 0, 0, 0], ["Pt", "1c", 0.5, 0.5, 0], ["Pt", "2e", 0, 0.5, 0.5], ["Pt", "2h", 0.5, 0.5, 0.3289], ["Pt", "4i", 0, 0.5, 0.1563], ["In", "2g", 0, 0, 0.3297]], "relaxed_in": "r²SCAN", "starting_structure": "a calculated one from the Alexandria database"}, "values": {"band_gap_eV": 0.0}, "ground_state": {"method": "r²SCAN", "program": "dft", "energy_above_hull_meV_per_atom": 0, "band_gap_eV": 0.0, "band_gap_with_spin_orbit_eV": 0.0, "magnetic_order": "ferromagnetic"}, "notes_on_the_results": {"notes": ["Neither spin has a gap at the Fermi level in HSE06."]}, "run_times": {"this_property": ["HSE06 single point with band energies (12 atoms, 147 k-points, bands at 13 k-points, spin-polarised): 2.9 min on 16 vCPUs (AMD EPYC).", "HSE06 single point (12 atoms, 147 k-points, spin-polarised): 95 s on 16 vCPUs (AMD EPYC).", "Together these used 71 vCPU-minutes."]}}